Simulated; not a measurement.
{"formula": "CaBiGaB2O7", "space_group": "Cmm2", "property": "spin–orbit splittings at the band edges", "method": {"name": "r²SCAN with spin–orbit coupling", "program": "dft", "known_error": "In our tests on 11 semiconductors with no atom heavier than tellurium, r²SCAN's split-off energies were typically 5% under the measured ones (in Carrier and Wei, arXiv:cond-mat/0403409), while its gaps are usually too narrow, and its spin splittings have had only one test against measurement (Sakano et al., arXiv:1205.3005)."}, "notes": ["The bands, and so the gap, were made self-consistent with spin–orbit coupling, with no atom moved.", "Coordinates of k are in the reciprocal axes of the conventional cell.", "The remaining notes are on the crystal's structure and ground state.", "With spin–orbit coupling a gap in r²SCAN is usually too narrow, so it needn't be nearer the real one than the gap without."], "structure": {"cell": {"a": 10.483, "b": 10.482, "c": 4.794}, "sites": [["Ca", "4e", 0, 0.1622, 0], ["Bi", "4d", 0.3326, 0, 0.0084], ["Ga", "4c", 0.25, 0.25, 0.5054], ["B", "4d", 0.1311, 0, 0.4488], ["B", "4e", 0, 0.3646, 0.5611], ["O", "2a", 0, 0, 0.3476], ["O", "2b", 0, 0.5, 0.6568], ["O", "4d", 0.1448, 0, 0.7445], ["O", "4e", 0, 0.3501, 0.2695], ["O", "8f", 0.1146, 0.3068, 0.7131], ["O", "8f", 0.1923, 0.1141, 0.2986]], "relaxed_in": "r²SCAN", "starting_structure": "a calculated one from the Materials Project"}, "values": {"r²SCAN_gap_without_the_coupling_eV": 4.17, "r²SCAN_gap_with_the_coupling_eV": 3.52, "valence_top_at": "Γ", "conduction_bottom_at": "near k = (0.08, 0, 0.5)", "valence_spin_splitting_meV": 0, "valence_spin_splitting_coefficient_α_eV_Å": "under 0.05", "conduction_spin_splitting_meV": 29, "conduction_spin_splitting_coefficient_α_eV_Å": 0.29}, "ground_state": {"method": "r²SCAN", "program": "dft", "energy_above_hull_meV_per_atom": 2, "magnetic_order": "none"}, "notes_on_the_results": {"notes": ["Without the coupling, neither edge is a threefold level that lies clear of the other bands, so no split-off energy is given.", "Spins at the valence edge: the band's two branches lie within 1 meV of each other. Near Γ they have no splitting that is linear in k, or one with a coefficient under 0.05 eV Å. The fit gives about 0.009, which is too small to be resolved here.", "Spins at the conduction edge: the band's two branches lie 29 meV apart. The edge lies 0.050 Å⁻¹ from the zone-boundary point k = (0, 0, 0.5), where time reversal makes them meet, and 7.1 meV lower than the band there. Near that point they part by 2αk, with a linear coefficient α of 0.29 eV Å along [1 0 0] and next to nothing across it. The spins keep mostly to one axis, along [0 1 0]. Their component along it makes up 97% of their squared length, with each direction of k weighted by its splitting squared. Rashba's pattern makes up 67% of the spins' squared length, with the same weights.", "The remaining notes are on the crystal's structure and ground state.", "Without spin–orbit coupling, a wide gap in r²SCAN of an oxide of Bi is typically within about 10% of the measured edge of absorption."]}, "run_times": {"this_property": ["r²SCAN+SOC single point with band energies (24 atoms, 45 k-points, with a search for the band edges over many further k-points): 80 s on 16 vCPUs (AMD EPYC)."]}}